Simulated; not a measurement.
{"formula": "C2H3AgN4", "space_group": "C2/c", "property": "Bader charges", "method": {"name": "r²SCAN+rVV10, with Bader's analysis of the density", "program": "our DFT code", "known_error": "In our tests on over 100 crystals, our DFT code's and VASP's mean charges of an element differed by 0.01 e in the median, and by about 0.3 e at most, in perchlorates, where our DFT code's match a calculation with all the electrons."}, "notes": ["Sites are numbered by element in the order of the structure's list, and are given only where an element's atoms differ by 0.05 e or more.", "A Bader charge is not an oxidation state: in a salt it's usually smaller, and in an alloy it also counts how the atoms share the space.", "Our own script averages the atoms' charges, and gives any maximum of the density on a bond between two like atoms of a non-metal or metalloid to those atoms.", "The remaining notes are on the crystal's structure and ground state.", "Another structure of this formula may hold other molecules, as an isomer does, and then isn't a form of the same compound.", "The gap in r²SCAN+rVV10 is typically 20 to 30% too narrow, by our tests."], "caution": "The crystal's structure or ground state is in some doubt; see the notes after the results.", "structure": {"cell": {"a": 9.463, "b": 11.384, "c": 7.483, "beta": 96.68}, "sites": [["Ag", "8f", 0.1222, 0.1191, 0.1268], ["C", "8f", 0.0681, 0.3727, 0.5467], ["C", "8f", 0.1227, 0.2594, 0.6218], ["N", "8f", 0.0737, 0.1545, 0.565], ["N", "8f", 0.1475, 0.0759, 0.6723], ["N", "8f", 0.2249, 0.246, 0.7596], ["N", "8f", 0.2376, 0.1299, 0.7894], ["H", "8f", 0.0404, 0.3871, 0.9216], ["H", "8f", 0.0633, 0.3726, 0.4004], ["H", "8f", 0.1356, 0.4451, 0.6007]], "relaxed_in": "r²SCAN+rVV10", "starting_structure": "a measured one from the Crystallography Open Database"}, "values": {"mean_charges_e": {"Ag": 0.62, "C": 0.52, "N": -0.46, "H": 0.06}, "charges_of_unlike_sites_e": {"C1": -0.01, "C2": 1.04, "N1": -0.77, "N2": -0.18, "N3": -0.77, "N4": -0.13}, "mean_basin_volumes_Å3": {"Ag": 21.4, "C": 7.8, "N": 11.3, "H": 5.9}}, "ground_state": {"method": "r²SCAN+rVV10", "program": "our DFT code", "energy_above_hull_meV_per_atom": 287, "magnetic_order": "none"}, "notes_on_the_results": {"notes": ["The remaining notes are on the crystal's structure and ground state.", "The crystal's strongest bonds, judged by their lengths, formed layers before its relaxation, and now form a three-dimensional network.", "Another structure of this formula, in space group C2/c too but with its atoms arranged differently, lies 73 meV per atom below the crystal."]}, "run_times": {"this_property": ["Our DFT code, r²SCAN+rVV10 single point with Bader charges (40 atoms, 96 k-points): 30 s on 16 vCPUs (AMD EPYC)."]}}